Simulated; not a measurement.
{"formula": "Rb3Bi2ScS6", "space_group": "C2/m", "property": "Bader charges", "method": {"name": "r²SCAN+rVV10, with Bader's analysis of the density", "program": "our DFT code", "known_error": "In our tests on over 100 crystals, our DFT code's and VASP's mean charges of an element differed by 0.01 e in the median, and by about 0.3 e at most, in perchlorates, where our DFT code's match a calculation with all the electrons."}, "notes": ["A Bader charge is not an oxidation state: in a salt it's usually smaller, and in an alloy it also counts how the atoms share the space.", "Our own script averages the atoms' charges, and gives any maximum of the density on a bond between two like atoms of a non-metal or metalloid to those atoms.", "The values leave out spin–orbit coupling.", "The remaining notes are on the crystal's structure and ground state.", "Without spin–orbit coupling, the gap in r²SCAN+rVV10 of a compound of Pb, Bi or Po can be far wider than the real one, as it is in PbTe and Bi₂Te₃.", "With spin–orbit coupling a gap in r²SCAN+rVV10 is usually too narrow, so it needn't be nearer the real one than the gap without."], "values": {"mean_charges_e": {"Rb": 0.8, "Bi": 1.38, "Sc": 1.9, "S": -1.18}, "mean_basin_volumes_Å3": {"Rb": 27.1, "Bi": 22.1, "Sc": 10.6, "S": 31.1}}, "structure": {"cell": {"a": 7.015, "b": 12.144, "c": 7.932, "beta": 107.16}, "sites": [["Rb", "2a", 0, 0, 0], ["Rb", "4g", 0, 0.3275, 0], ["Bi", "4h", 0, 0.1661, 0.5], ["Sc", "2d", 0, 0.5, 0.5], ["S", "4i", 0.253, 0, 0.6967], ["S", "8j", 0.2211, 0.3436, 0.6942]], "relaxed_in": "r²SCAN+rVV10", "starting_structure": "a calculated one from the Alexandria database"}, "ground_state": {"method": "r²SCAN+rVV10", "program": "our DFT code", "energy_above_hull_meV_per_atom": 4, "magnetic_order": "none"}, "run_times": {"this_property": ["Our DFT code, r²SCAN+rVV10 single point with Bader charges (12 atoms, 135 k-points): 11 s on 16 vCPUs (Intel Xeon)."]}}